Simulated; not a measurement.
{"formula": "MnNi2CuN", "space_group": "P4/mmm", "property": "relaxed structure and formation energy", "method": {"name": "r²SCAN", "program": "dft", "known_error": "On magnetic metals in our tests, it missed measured formation enthalpies by 0.08 eV per atom and volumes by 2% on average. Its competing phases and elements may have used any of our builds. Put on one zero, their energies agreed within 0.13 meV per atom in nine of ten, but about one magnetic run in fifty ended in another state."}, "notes": ["A learned potential took the relaxation's first steps, and DFT finished it. No distortion of lower symmetry was looked for, except any that an order of spins or orbitals brings, so the crystal may be unstable against one.", "The hull is built from a list of measured and predicted phases of these elements, in the same method. Most of those were relaxed by a learned potential and then loosely by DFT, which in a few left the potential's cell as it was.", "In our tests the cohesive energies of 22 transition metals missed by 0.4 eV per atom on average, and a compound carries its elements' errors in proportion.", "The states at the Fermi level are averaged over about 0.1 eV.", "Our list of phases has no other structure of this formula, so none was compared.", "r²SCAN can give a metal moments that are too large, or that the real one lacks, and can choose the wrong order."], "values": {"formation_energy_eV_per_atom": -0.18, "energy_above_hull_meV_per_atom": 56, "cohesive_energy_eV_per_atom": 4.42, "band_gap_eV": 0.0, "states_at_fermi_level_per_eV_per_atom": 0.37, "unenhanced_sommerfeld_coefficient_mJ_per_K2_per_mol_of_atoms": 0.86, "density_g_per_cm3": 7.74, "volume_Å3_per_atom": 10.72, "magnetic_order": "antiferromagnetic", "kind_of_order_is_decided_in_this_method": true, "net_moment_μB_per_formula_unit": 0.0, "dimensions_of_bonding": 3, "is_polar": false, "nearest_neighbours_Å": {"Ni–N": 1.87, "Mn–N": 1.91, "Mn–Cu": 2.65}, "neighbours": {"Mn": "2 N at 1.91 Å (180° apart), 4 Cu at 2.65 Å and 8 Ni at 2.68 Å", "Ni": "2 N at 1.87 Å (180° apart), 4 Ni at 2.65 Å, 4 Mn at 2.68 Å and 4 Cu at 2.68 Å", "Cu": "4 Mn at 2.65 Å and 8 Ni at 2.68 Å [cuboctahedron]", "N": "4 Ni at 1.87 Å and 2 Mn at 1.91 Å [NNi₄Mn₂ octahedron]"}, "shortest_distances_of_other_pairs_Å": {"Mn–Mn": 3.75, "Cu–Cu": 3.75}, "lowest_mixture_of_other_formulas": [{"formula": "NiMn2N2", "space_group": "I4/mmm", "share_of_atoms": 0.5, "formation_energy_eV_per_atom": -0.473, "structure_is_from": "the Materials Project"}, {"formula": "Ni", "share_of_atoms": 0.3}, {"formula": "Cu", "share_of_atoms": 0.2}], "energy_above_that_mixture_meV_per_atom": 56}, "structure": {"cell": {"a": 3.747, "c": 3.819}, "sites": [["Mn", "1a", 0, 0, 0], ["Ni", "2e", 0, 0.5, 0.5], ["Cu", "1c", 0.5, 0.5, 0], ["N", "1b", 0, 0, 0.5]], "relaxed_in": "r²SCAN", "before_relaxation": {"source": "a calculated one from the Alexandria database", "space_group": "P4/mmm", "cell": {"a": 3.771, "c": 3.833}, "sites": [["Mn", "1a", 0, 0, 0], ["Ni", "2e", 0, 0.5, 0.5], ["Cu", "1c", 0.5, 0.5, 0], ["N", "1b", 0, 0, 0.5]]}}, "notes_on_the_results": {"notes": ["The formation energy is relative to antiferromagnetic δ-Mn (lower in r²SCAN than its usual form), ferromagnetic fcc Ni, fcc Cu and N₂ molecules."]}, "run_times": {"relaxation_and_ground_state": ["The learned potential PET-OMat, first guess at the structure, which DFT may not use (5 atoms): 8 s on 4 vCPUs (AMD EPYC).", "r²SCAN single point, 11 runs (spin-polarised): from 8 s (5 atoms, 180 k-points) to 56 s (10 atoms, 432 k-points, light settings) on 4 vCPUs (Intel Xeon), summing to 4.9 min.", "r²SCAN single point (20 atoms, 224 k-points, spin-polarised, light settings): 10 s on 16 vCPUs (Intel Xeon).", "r²SCAN relaxation (5 atoms, 686 k-points, spin-polarised, 6 steps): 16 s on 4 vCPUs (Intel Xeon).", "r²SCAN relaxation, 3 runs (10 atoms, spin-polarised): from 11 s (350 k-points, 5 steps) to 14 s (784 k-points, 4 steps) on 16 vCPUs (Intel Xeon), summing to 36 s.", "r²SCAN single point with band energies (10 atoms, 784 k-points, bands at 213 k-points, spin-polarised): 14 s on 16 vCPUs (Intel Xeon).", "Together these used 37 vCPU-minutes."]}}